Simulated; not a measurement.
{"formula": "CuB2S4O16", "space_group": "P-1", "property": "surface energy and band edges", "of": {"face": "(1 1 0)", "termination": "O, with O at 0.88 Å, SO (out of SO2) at 1.10 Å, O (out of SO2) at 1.27 Å, O at 1.55 Å, B at 1.67 Å, S at 2.07 Å and 2 O at 2.47 Å beneath it as cut"}, "method": {"name": "r²SCAN on a slab, with HSE06 for the band edges that are marked so", "program": "dft", "known_error": "Magnets with a gap are untested, and on ten faces of other crystals ionisation energies were on average 0.8 eV too low in r²SCAN and 0.4 eV off in HSE06, and up to 1.7 and 1.1 too low."}, "notes": ["The slab was started in the crystal's magnetic order, and no other was tried at the face.", "The band edges are the crystal's own, and leave out the face's states in the gap.", "The moments are sizes, for each element's outermost atoms, however deep those lie. Each is within a sphere whose radius is about 0.4 of its atom's shortest bond, so a change in that bond at the face changes the value by that alone.", "The cut isn't flat, but goes round some atoms.", "The cut breaks 2.9 B–O (1.46 Å) and 2.9 Cu–O (2.36 Å) bonds per nm², for the two new faces together.", "The slab's atoms weren't shaken in DFT, so any distortion that orders the orbitals at the face may have been missed. In our tests with a U on six faces whose ions have a choice of orbitals, shaking lowered two surface energies, by 12 and 23%.", "The slab is bare and stoichiometric. A learned potential (PET-OMat) chose its cut and starting positions, from which r²SCAN relaxed it, with its middle held. A reconstruction may have been missed.", "The remaining notes are on the crystal's structure and ground state.", "r²SCAN can choose the wrong magnetic order, or give one to a crystal that really has none."], "caution": "The crystal's structure or ground state is in some doubt; see the notes after the results.", "values": {"surface_energy_J_per_m2": 0.37, "ionisation_energy_eV": 9.32, "electron_affinity_eV": 7.61, "ionisation_energy_hse06_eV": 10.95, "electron_affinity_hse06_eV": 6.51, "gap_at_face_eV": 1.02, "filled_surface_states_above_valence_top_eV": 0.69, "tensile_surface_stress_averaged_over_directions_N_per_m": -0.3, "outer_atoms_move_out_from_slab_middle_A": {"O": -0.21}, "moment_within_spheres_of_topmost_atoms_μB": {"Cu": 0.69}, "their_moment_within_spheres_in_the_crystal_μB": {"Cu": 0.74}}, "structure": {"cell": {"a": 5.305, "b": 7.218, "c": 7.93, "alpha": 73.13, "beta": 70.89, "gamma": 85.53}, "sites": [["Cu", "1a", 0, 0, 0], ["B", "2i", 0.0976, 0.2751, 0.4642], ["S", "2i", 0.092, 0.42, 0.7502], ["S", "2i", 0.2818, 0.9918, 0.2947], ["O", "2i", 0.091, 0.072, 0.1966], ["O", "2i", 0.0826, 0.7351, 0.1049], ["O", "2i", 0.1062, 0.4221, 0.2917], ["O", "2i", 0.1802, 0.7944, 0.4338], ["O", "2i", 0.2139, 0.3558, 0.5725], ["O", "2i", 0.2817, 0.1201, 0.4176], ["O", "2i", 0.3003, 0.4877, 0.7926], ["O", "2i", 0.4516, 0.0328, 0.8121]], "relaxed_in": "r²SCAN", "starting_structure": "a measured one from the Crystallography Open Database", "slab": {"atoms": 115, "thickness_A": 20.1, "surface_cell": {"a": 7.93, "b": 8.62, "gamma": 92.4}}}, "ground_state": {"method": "r²SCAN", "program": "dft", "energy_above_hull_meV_per_atom": 0, "magnetic_order": "ferromagnetic", "kind_of_order_is_decided_in_this_method": false}, "notes_on_the_results": {"notes": ["The remaining notes are on the crystal's structure and ground state.", "The magnetic order is undecided, since the lowest states are too close to rank with confidence.", "Without a U, the gap in r²SCAN of a compound with moments on an open d shell can be several times too narrow."]}, "run_times": {"this_property": ["The learned potential PET-OMat, first guess at the structure, which DFT may not use (23 atoms): 9 s on 4 vCPUs (AMD EPYC).", "The learned potential PET-OMat, screening and relaxations of candidate slabs, 4 runs: from 2.5 min (at most 96 atoms, 1 face) to 14 min (at most 96 atoms, 15 faces) on 16 vCPUs (AMD EPYC), summing to 24 min.", "r²SCAN relaxation in a fixed cell, 8 runs (spin-polarised, cell with vacuum): from 98 s (69 atoms, 4 k-points, 10 steps) to 3.2 min (92 atoms, 9 k-points, 8 steps) on 16 vCPUs (Intel Xeon), summing to 19 min.", "r²SCAN single point, 15 runs (spin-polarised): from 9 s (23 atoms, 45 k-points) to 3.0 min (115 atoms, 9 k-points, cell with vacuum) on 16 vCPUs (Intel Xeon), summing to 16 min.", "r²SCAN single point with band energies, 5 runs (spin-polarised): from 15 s (23 atoms, 36 k-points, bands at 1 k-point) to 6.0 min (115 atoms, 9 k-points, bands at 14 k-points, cell with vacuum) on 16 vCPUs (Intel Xeon), summing to 16 min.", "HSE06 single point with band energies (23 atoms, 36 k-points, bands at 3 k-points, spin-polarised): 73 s on 16 vCPUs (Intel Xeon).", "HSE06 single point, 4 runs (69 atoms, 4 k-points, spin-polarised, cell with vacuum): 2.9 to 7.7 min each on 16 vCPUs (Intel Xeon), summing to 20 min.", "Together these used 26 vCPU-hours.", "These runs were for 4 cuts of its faces together."]}}